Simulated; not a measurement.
{"formula": "Cs2PbO3", "space_group": "Cmcm", "property": "spin–orbit splittings at the band edges", "method": {"name": "r²SCAN with spin–orbit coupling", "program": "dft", "known_error": "In our tests on 11 semiconductors with no atom heavier than tellurium, r²SCAN's split-off energies were typically 5% under the measured ones (in Carrier and Wei, arXiv:cond-mat/0403409), while its gaps are usually too narrow, and its spin splittings have had only one test against measurement (Sakano et al., arXiv:1205.3005)."}, "notes": ["The bands, and so the gap, were made self-consistent with spin–orbit coupling, with no atom moved.", "The crystal has an inversion, which with time reversal keeps every level twofold, so no band's spins are split.", "Coordinates of k are in the reciprocal axes of the conventional cell.", "The remaining notes are on the crystal's structure and ground state.", "The gap in r²SCAN is typically 20 to 30% too narrow, by our tests."], "structure": {"cell": {"a": 11.377, "b": 7.846, "c": 6.087}, "sites": [["Cs", "8g", 0.1627, 0.146, 0.25], ["Pb", "4c", 0, 0.5888, 0.25], ["O", "4c", 0, 0.8489, 0.25], ["O", "8e", 0.3757, 0, 0]], "relaxed_in": "r²SCAN", "starting_structure": "a calculated one from the Materials Project"}, "values": {"r²SCAN_gap_without_the_coupling_eV": 2.05, "r²SCAN_gap_with_the_coupling_eV": 2.07, "valence_top_at": "near k = (0.33, 0, 0)", "conduction_bottom_at": "Γ", "valence_spin_splitting_meV": 0, "valence_spin_splitting_coefficient_α_eV_Å": 0, "conduction_spin_splitting_meV": 0, "conduction_spin_splitting_coefficient_α_eV_Å": 0}, "ground_state": {"method": "r²SCAN", "program": "dft", "energy_above_hull_meV_per_atom": 0, "magnetic_order": "none"}, "notes_on_the_results": {"notes": ["Without the coupling, neither edge is a threefold level that lies clear of the other bands, so no split-off energy is given.", "The remaining notes are on the crystal's structure and ground state.", "The crystal's relaxation began in space group Cmc2_1 with 12 atoms in the primitive cell, and ended within 0.03 Å of the higher symmetry of space group Cmcm."]}, "run_times": {"this_property": ["r²SCAN+SOC single point with band energies (12 atoms, 36 k-points, with a search for the band edges over many further k-points): 16 s on 16 vCPUs (AMD EPYC)."]}}